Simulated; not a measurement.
{"step": "CH2CHCHCO* + O* → CHCHCHCO* + OH*", "face": "Ru(0001)", "about": "Part of a network of reactions for the thermal atomic layer deposition of Ru on itself. The slab was cut from the crystal at rev-vdW-DF2's lattice (a = 2.711, c = 4.276 Å), and is 6.4 Å thick, with its lowest 50% of atoms held. In rev-vdW-DF2's tests of this slab with Cl, CO and an adatom, a finer k-mesh than the energies' moved an energy of adsorption by up to 0.01 eV (0.5%), a wider cell (where the site was the same) by 0.01 eV (0.6%), and more held layers by 0.07 eV (3.3%), where the percentages are of those energies' mean size.", "method": "Plane-wave PAW DFT in our DFT code. rev-vdW-DF2 made the structures and vibrations, from starts that learned potentials proposed, and r²SCAN+rVV10, optB88-vdW and RPBE are single points on those structures. optB88-vdW is close kin to rev-vdW-DF2, so their agreement shows little, and RPBE has no dispersion, so it binds large fragments too weakly. A star marks what is adsorbed. Each fragment is alone in its cell on a clean face, where a film that grows is crowded and rough. Energies are electronic, with no zero-point energy unless they say so. The slab is Ru64, with its lowest 32 atoms held, in a cell of 1.02 nm² by 22.5 Å, with a dipole correction. Its k-mesh is 2×2 shifted for structures and 3×3 shifted for energies, which are extrapolated from a Gaussian smearing of 0.2 eV. Each energy had a search for lower electronic states. rev-vdW-DF2's also tested for a magnet, and the other methods have spin only where it found one. Wavenumbers are with the slab held still, so by the reduced mass the stretch of a bond to one of its atoms is too low, by up to about half where that atom is much the lighter. Reactants and products are each at their lowest found, and apart, from runs that aren't among those timed here. Atoms count as bonded within 1.22 times the sum of their covalent radii plus 0.1 Å, and hollows of different stacking aren't told apart.", "search": "The learned potential PET-MAD began 18 scans and 40 guesses with the bonds half made, and refined the lowest, which it also tried at 24 other places. Another learned potential climbed from 32 copies of the lowest tops. DFT tried 4 of the lowest paths, and a lower one may exist. Moves between sites and conformers are taken to be faster than the step. One calculator jumped between all these structures, which is the likely cause of any warning on its trajectory's energy.", "known_errors": ["Against 15 barriers of small molecules on Ru, Rh, Ir and NiAl, derived from measurements (three are those of functionals that match molecular beams, one of them RPBE), the mean absolute error was 0.41 eV (46% of the mean size) in rev-vdW-DF2, 0.50 (55%) in r²SCAN+rVV10, 0.35 (39%) in optB88-vdW and 0.16 (18%) in RPBE. On average rev-vdW-DF2 put the 7 from the gas 0.56 eV (77%) too low, the 5 splittings on the surface 0.29 eV (31%) too low and the 3 recombinations 0.28 eV (22%) too high. In rev-vdW-DF2, 29 differences between them of over 0.2 eV (0.87 on average) were 58% off, and 86% had the right sign. So rev-vdW-DF2 missed our pass mark (0.2 eV and 25%, with differences under 50% off and 85% right in sign). RPBE met it. Trends between faces are barely tested. No measured case had a halogen, a precursor or a large ligand, or was on Mo or a silicide.", "A random 162 steps were searched again on PET-MAD alone, about three times as hard and from another seed. In rev-vdW-DF2 its top was over 0.1 eV lower (about 14% of a typical barrier) in 24, and that much higher in 11. Only 10 of the lower ones were converged saddles that lead to the products, and those were at most 0.5 eV lower.", "As a test of the program alone, VASP made r²SCAN+rVV10 single points on the same structures for 1099 steps of smaller fragments without spin. Its barriers differed from our DFT code's by a mean 0.004 eV (0.6% of their mean size), and by at most 0.03."], "outcome": "The top is a saddle that was converged on DFT's forces, with a negative curvature along its mode. DFT relaxations from its two sides gave the structures before and after it. Those could stop at 0.05 eV/Å, so either may be a shelf and no true minimum.", "top_above_the_reactants_eV": {"rev-vdW-DF2": 1.63, "r²SCAN+rVV10": 1.71, "optB88-vdW": 1.8, "RPBE": 1.75, "range": "0.17 eV, 10% of their mean size (0.17 eV without RPBE)"}, "reaction_energy_eV": {"rev-vdW-DF2": 0.35, "r²SCAN+rVV10": 0.37, "optB88-vdW": 0.48, "RPBE": 0.43, "range": "0.13 eV, 32% of their mean size (0.13 eV without RPBE)", "signs": "agree"}, "rates": {"about": "By transition-state theory, at kT/h over the highest in free energy of the top and the two sides, with no tunnelling, diffusion or count of equivalent paths. Where two fragments meet, a constant is per site, and is to be multiplied by both coverages. The adsorbate's atoms vibrate harmonically on a rigid slab, with imaginary modes and those under 50 cm⁻¹ raised to that, which understates the entropy of what is loosely bound.", "°C": [200, 300, 400], "forward": {"rev-vdW-DF2_zero_point_change_to_the_top_eV": -0.21, "rev-vdW-DF2_prefactor_over_the_top_at_300_°C_per_s": "6.2e+12", "log10_rate_constant_per_s": {"rev-vdW-DF2": [-2.4, 0.3, 2.2], "r²SCAN+rVV10": [-3.4, -0.5, 1.6], "optB88-vdW": [-4.3, -1.2, 0.9], "RPBE": [-3.8, -0.8, 1.3], "range": [1.9, 1.5, 1.3], "range_without_RPBE": [1.9, 1.5, 1.3]}}, "backward": {"rev-vdW-DF2_zero_point_change_to_the_top_eV": -0.13, "rev-vdW-DF2_prefactor_over_the_top_at_300_°C_per_s": "6.0e+12", "log10_rate_constant_per_s": {"rev-vdW-DF2": [0.6, 2.7, 4.2], "r²SCAN+rVV10": [-0.2, 2.0, 3.7], "optB88-vdW": [0.1, 2.3, 3.9], "RPBE": [0.0, 2.3, 3.9], "range": [0.8, 0.7, 0.5], "range_without_RPBE": [0.8, 0.7, 0.5]}}}, "in_rev-vdW-DF2": {"apart": {"CH2CHCHCO*": "C to 1 Ru (×3); C to 3 Ru; O to 1 Ru", "O*": "O to 3 Ru", "CHCHCHCO*": "C to 3 Ru (×2); H to 1 Ru; C to 1 Ru (×2); O to 1 Ru", "OH*": "O to 3 Ru"}, "along_the_path": {"before": {"eV_against_the_top_on_the_structures_mesh": -1.54, "parting_C1–H3_Å": 1.09, "forming_H3–O10_Å": 3.34, "bonded": "C to 1 Ru (×3); C to 3 Ru; O to 1 Ru; O to 3 Ru"}, "top": {"eV_against_the_top_on_the_structures_mesh": 0.0, "parting_C1–H3_Å": 1.54, "forming_H3–O10_Å": 1.36, "bonded": "C to 3 Ru (×2); H to 1 Ru; C to 1 Ru (×2); O to 1 Ru; O to 3 Ru"}, "after": {"eV_against_the_top_on_the_structures_mesh": -1.21, "parting_C1–H3_Å": 4.34, "forming_H3–O10_Å": 0.97, "bonded": "C to 3 Ru (×2); H to 1 Ru; C to 1 Ru (×2); O to 1 Ru; O to 3 Ru"}}, "at_the_top": {"bonds_to_the_slab_Å": {"C1–Ru(s)": [2.14, 2.19, 2.26], "H3–Ru(s)": [1.81], "C4–Ru(s)": [2.24], "C6–Ru(s)": [2.29], "C8–Ru(s)": [2.15, 2.17, 2.35], "O9–Ru(s)": [2.09], "O10–Ru(s)": [2.03, 2.13, 2.18]}, "own_bonds_Å": {"C1–C4": 1.45, "C4–C6": 1.46, "C6–C8": 1.44, "C8–O9": 1.29}, "bader_charge_e": -1.56, "bader_charges_e": {"C1": -0.46, "C4": -0.07, "C6": -0.09, "C8": 0.46, "O9": -1.02, "O10": -0.89}, "work_function_eV": {"clean": 5.3, "with_it": 4.85}, "d_band_centre_of_the_bonded_atoms_when_clean_eV": -1.46, "largest_move_of_a_slab_atom_Å": 0.18, "wavenumbers_cm-1": "1559i 136 177 193 227 298 310 340 352 426 429 461 503 550 626 683 769 828 920 942 998 1066 1126 1254 1310 1384 1465 2595 3055 3069", "structure_Å": "C1 0.00 0.00 1.59; H2 -0.82 -0.64 2.04; H3 -0.74 1.34 1.80; C4 1.32 -0.10 2.18; H5 1.57 -0.91 2.88; C6 2.10 1.13 2.22; H7 2.88 1.27 2.97; C8 1.45 2.27 1.63; O9 1.48 3.50 2.04; O10 -1.58 2.35 1.47; Ru(s) 0.01 1.60 0.17; Ru(s) 1.35 -0.80 0.06; Ru(s) -1.39 -0.84 0.02; Ru(s) 2.74 1.53 0.05; Ru(s) 1.38 3.96 0.00; Ru(s) -1.40 3.95 0.06; Ru(s) -2.80 1.55 0.05"}}, "run_times": ["a search for a fragment's poses with the learned potential PET-MAD (73 atoms): 534 s on 16 vCPUs (AMD EPYC).", "a search for a step's saddles with the learned potential PET-MAD (74 atoms): 1,581 s on 16 vCPUs (AMD EPYC).", "rev-vdW-DF2 search for a saddle and its ends in our DFT code, with the learned potential PET-MAD choosing the steps, 2 runs (74 atoms): 682 to 881 s each on 16 vCPUs (AMD EPYC).", "rev-vdW-DF2 relaxation of a slab in our DFT code (64 atoms): 29 s on 16 vCPUs (AMD EPYC).", "rev-vdW-DF2 single point on a slab in our DFT code, with a search for lower electronic states, 3 runs (64 to 74 atoms): 16 to 310 s each on 16 vCPUs (AMD EPYC).", "r²SCAN+rVV10 single point on a slab in our DFT code, with a search for lower electronic states, 2 runs (64 to 74 atoms): 130 to 442 s each on 16 vCPUs (AMD EPYC, Intel Xeon).", "optB88-vdW single point on a slab in our DFT code, with a search for lower electronic states, 2 runs (64 to 74 atoms): 32 to 72 s each on 16 vCPUs (AMD EPYC).", "RPBE single point on a slab in our DFT code, with a search for lower electronic states, 2 runs (64 to 74 atoms): 24 to 58 s each on 16 vCPUs (AMD EPYC).", "searches for saddles and their ends with a learned potential, and not DFT (74 atoms): 20 s on one shared H100.", "rev-vdW-DF2 force constants of an adsorbate by finite differences in our DFT code, 2 runs (74 atoms): 546 to 645 s each on 16 vCPUs (AMD EPYC)."]}